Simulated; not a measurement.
{"formula": "PrAlO3", "space_group": "R-3c", "property": "the elastic constants, and the bulk, shear and Young's moduli", "method": {"name": "small strains, starting from the crystal as relaxed in BLYP", "program": "our DFT code", "run_in": "BLYP", "as_run": ["Our DFT code strained the relaxed crystal, in BLYP."], "in_general": "The cell is strained slightly along each independent direction, its atoms are relaxed, and the elastic constants are read from the stresses, in the ground state's own method and magnetic order. The moduli are Hill's means for a dense polycrystal at 0 K. They say how a perfect crystal gives at first, and nothing of when it yields or breaks. Our DFT code, VASP or ABINIT gives the forces and stresses, and our own scripts fit the constants to them. Outside our DFT code they also relax the atoms, and they correct VASP's stress for its cutoff.", "caveats": ["Our PAW files hold the 4f electrons of Pr in the core, as those of a trivalent ion, so its 4f moments and levels are left out unless a method treats that shell by name."]}, "notes": ["Our DFT code strained the relaxed crystal, in BLYP."], "structure": {"cell": {"a": 5.454, "c": 13.211}, "sites": [["Pr", "6a", 0, 0, 0.25], ["Al", "6b", 0, 0, 0], ["O", "18e", 0.4513, 0, 0.25]], "relaxed_in": "BLYP", "starting_structure": "a calculated one from the Materials Project"}, "values": {"bulk_modulus_in_GPa": 174, "shear_modulus_in_GPa": 111, "Young's_modulus_in_GPa": 274}, "notes_on_the_results": {"notes": ["Elastic constants in GPa (atoms relaxed under strains of about 1%, x along a and y in the plane of a and b): C₁₁ = 332, C₁₂ = 109, C₁₃ = 79.0, C₃₃ = 367, C₄₄ = 104, C₁₄ = 28.0.", "A polycrystal, by Hill's mean: bulk modulus 174 GPa, shear modulus 111 GPa, Young's modulus 274 GPa, Poisson's ratio 0.24."]}, "run_times": {"this_calculation": ["Our DFT code, BLYP relaxation in a fixed cell for the elastic constants, 5 runs (10 atoms, 196 k-points): from 5 s (1 step) to 39 s (5 steps) on 4 vCPUs (AMD EPYC), summing to 2.2 min."]}}